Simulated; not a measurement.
{"formula": "Ti2TaAuC", "space_group": "P4/mmm", "property": "magnetic ordering temperature, exchange couplings and magnons", "method": {"name": "r²SCAN linear response, with a classical Monte Carlo", "program": "The DFT code and UppASD 6.0.2"}, "notes": ["The spins are turned slightly, with all the electrons free to relax, and the energy is mapped on E = −Σ J e·e over pairs of unit vectors, so a positive J favours parallel spins.", "The Curie–Weiss temperature is much rougher than an ordering temperature, and can have the wrong sign where couplings compete.", "A coupling's neighbours are the number of such pairs that an atom of its first site has, on average.", "The values leave out spin–orbit coupling."], "caution": "Some of these results are doubtful; see the notes after them.", "structure": {"cell": {"a": 4.165, "c": 4.268}, "sites": [["Ti", "2e", 0, 0.5, 0.5], ["Ta", "1a", 0, 0, 0], ["Au", "1c", 0.5, 0.5, 0], ["C", "1b", 0, 0, 0.5]], "relaxed_in": "r²SCAN", "starting_structure": "a calculated one from the Alexandria database"}, "values": {"curie_temperature_K": 79, "mean_field_temperature_K": 99, "curie_weiss_temperature_K": 99, "model_keeps_the_order": true, "magnon_bandwidth_meV": 178, "spin_wave_stiffness_meV_Å2": 634, "exchange_stiffness_pJ_per_m": 3.4, "mean_spins_with_what_they_induce_μB": {"Ti": 0.5}, "chief_couplings": [{"pair": "Ti–Ti", "distance_Å": 2.95, "neighbours": 4, "J_meV": 3.34}, {"pair": "Ti–Ti", "distance_Å": 4.17, "neighbours": 2, "J_meV": -2.84}, {"pair": "Ti–Ti", "distance_Å": 4.17, "neighbours": 2, "J_meV": -1.85}, {"pair": "Ti–Ti", "distance_Å": 4.27, "neighbours": 2, "J_meV": -0.93}, {"pair": "Ti–Ti", "distance_Å": 5.19, "neighbours": 8, "J_meV": 0.56}, {"pair": "Ti–Ti", "distance_Å": 5.89, "neighbours": 4, "J_meV": 1.83}, {"pair": "Ti–Ti", "distance_Å": 5.96, "neighbours": 4, "J_meV": 1.48}, {"pair": "Ti–Ti", "distance_Å": 5.96, "neighbours": 4, "J_meV": -0.35}]}, "ground_state": {"method": "r²SCAN", "program": "dft", "energy_above_hull_meV_per_atom": 106, "magnetic_order": "ferromagnetic"}, "notes_on_the_results": {"notes": ["No d or f shell in it has a moment of over 0.25 μB, so the model takes the atoms with the largest moments for its spins. Such moments needn't act as rigid spins, so its temperatures may be far off.", "In this calculation it is a metal. The moment on Ta (0.23 μB) counts as induced, and not as a spin. Induced moments are by Hirshfeld's partitioning.", "All of one atom's couplings add up to: Ti +25.5 meV. The model fades them out between 12 and 24 Å, and each sum is of the faded ones, though the chief couplings are given whole. Couplings that aren't listed change these sums markedly.", "In the model this order is stable against every small turn, so no spiral, canting or other order lies lower.", "Moments this small change their size as they turn, which the model leaves out, so the temperatures may be wrong by a factor of two or more. Couplings that oppose this order cancel 42% of those that favour it. The Monte Carlo's figure is sensitive to errors in that share.", "The magnons are from linear spin-wave theory without anisotropy. Their stiffness is the geometric mean of three principal values that run from 530 to 690 meV Å². The higher magnons would be broadened by the electrons' spin flips. The model holds these small moments at a fixed size, so its magnons may be far off.", "The response is on a k-mesh of 1,296 points, with a smearing of 0.1 eV.", "A metal's distant couplings converge slowly. In our test on 142 metals of up to 16 atoms, by the force theorem, a k-mesh 1.5 times as fine, with the couplings faded out by 36 Å, changed the mean-field temperature by a median 1%. It changed those stiffnesses and magnon speeds that we would give as values by a median 3%, and one in ten by over 14%, and it reversed the order's stability against small turns in 9 of the metals.", "The remaining notes are on the crystal's structure and ground state.", "DFT often gives a metal weak moments that the real one lacks, so this one's may not be real."]}, "run_times": {"this_property": ["r²SCAN single point (5 atoms, 200 k-points, spin-polarised, light settings): 8 s on 4 vCPUs (AMD EPYC).", "r²SCAN single point with exchange couplings (5 atoms, 1,296 k-points, spin-polarised): 15 min on 4 vCPUs (Intel Xeon).", "UppASD, classical Heisenberg Monte Carlo temperature scan with the model's ground state and spin waves (2 spins and 1,542 couplings per cell, supercells of some thousands of spins): 5.1 min on 4 vCPUs (AMD EPYC).", "Together these used 80 vCPU-minutes."]}}